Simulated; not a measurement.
{"formula": "Pd2Ga", "space_group": "Pnma", "property": "relaxed structure and ground state", "method": {"name": "rev-vdW-DF2", "program": "VASP 6.6.1", "in_general": "The crystal is relaxed with density functional theory in VASP, a plane-wave PAW code, using rev-vdW-DF2, a nonlocal van der Waals functional, with spin. DFT starts from a learned potential's guess (PET-MAD or PET-OMat) where that lies near the starting structure, and from the starting structure too where the guess goes far. A few collinear magnetic orders are tried wherever a moment survives, and the relaxation keeps the starting symmetry unless such an order lowers it. All this is at 0 K, for perfectly ordered crystals, without zero-point energy, spin–orbit coupling or a Hubbard U. VASP gives the energies, forces and stresses, and our own optimiser moves the atoms and the cell, with the stress corrected for the finite cutoff."}, "values": {"volume_Å3_per_atom": 14.75, "density_g_per_cm3": 10.61, "formation_energy_eV_per_atom": -0.623, "band_gap_eV": 0.0, "magnetic_order": "none"}, "structure": {"cell": {"a": 5.536, "b": 4.076, "c": 7.842}, "sites": [["Pd", "4c", 0.0415, 0.25, 0.2083], ["Pd", "4c", 0.1637, 0.25, 0.5665], ["Ga", "4c", 0.2036, 0.25, 0.8925]], "relaxed_in": "rev-vdW-DF2", "starting_structure": "a measured one from the Crystallography Open Database", "before_relaxation": {"space_group": "Pnma", "cell": {"a": 5.483, "b": 4.056, "c": 7.786}, "sites": [["Pd", "4c", 0.0429, 0.25, 0.2106], ["Pd", "4c", 0.1651, 0.25, 0.5666], ["Ga", "4c", 0.2016, 0.25, 0.8932]]}}, "measured": ["Measured at 295 K: a = 5.483 Å, b = 4.056 Å and c = 7.786 Å (Kovnir et al., Zeitschrift für Kristallographie - New Crystal Structures 223, 7, 2008; COD 8102983). The relaxed volume is 2.2% larger. In the measured cell, the relaxed fractional coordinates put every atom within 0.02 Å of its measured place."], "notes_on_the_results": {"notes": ["Relaxed Pd₂Ga: space group Pnma, 12 atoms in the primitive cell, 14.75 Å³ per atom, 10.61 g/cm³", "Neighbours: Pd1 has 5 Ga (2 at 2.57, 1 at 2.63 and 2 at 2.87 Å) and 8 Pd at 2.84 to 3.00 Å. Pd2 has 5 Ga (2 at 2.56, 2 at 2.57 and 1 at 3.01 Å) and 8 Pd at 2.84 to 3.00 Å. Ga has 10 Pd at 2.56 to 3.01 Å. The shortest Ga–Ga distance is 3.47 Å.", "Formation energy: −0.623 eV per atom, from fcc Pd (space group Fm-3m, ferromagnetic in rev-vdW-DF2, unlike the real metal) and α-Ga (space group Cmce).", "Magnetism: no moments. No lower state came from starting with parallel spins.", "Band gap (rev-vdW-DF2): none, so it is a metal. The density of states at the Fermi level, averaged over about 0.1 eV, is 0.42 per eV per atom."]}, "run_times": {"this_calculation": ["VASP, rev-vdW-DF2 single point, 4 runs (12 atoms): from 67 s (36 k-points, spin-polarised, light settings) to 3.1 min (280 k-points) on 16 vCPUs (AMD EPYC), summing to 8.5 min.", "The learned potential PET-OMat, finite-difference Hessian to precondition DFT's relaxation (12 atoms): 7 s on 4 vCPUs (Intel Xeon).", "VASP, rev-vdW-DF2 relaxation (12 atoms, 120 k-points, 3 steps): 4.2 min on 16 vCPUs (AMD EPYC).", "VASP, rev-vdW-DF2 single point with band energies (12 atoms, 240 k-points, bands at 137 k-points): 4.2 min on 16 vCPUs (AMD EPYC).", "Together these used 4.5 vCPU-hours."]}}